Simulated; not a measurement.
{"formula": "ZnP2S6", "space_group": "C2/c", "property": "orbital make-up of the electronic states", "method": {"name": "r²SCAN, with Löwdin's projections of the states", "program": "our DFT code", "known_error": "In our tests on 61 crystals, our DFT code and VASP agreed within 0.05 eV on a centre and 1 point on a share nine times in ten, but another choice of orbitals often changes a share by 10 to 60% of itself, and typically moves a centre by 0.1 eV, or by 0.3 for an early metal's d and 0.7 for a metal's p."}, "notes": ["Our DFT code projects the states on free atoms' orbitals, made orthogonal by Löwdin's method, and our own script averages over energy, so counts and shares are approximate.", "A shell's centre is the mean energy of the middle 80% of its filled states, over all its element's atoms, and its marks are the means around their 10% and 90% points. Its count includes its share of the bonds, so a formally empty shell has one too.", "In our tests against measurement (in arXiv:1505.05245 and arXiv:2007.11150), r²SCAN put the d states of Zn and Cd 1.6 to 3.2 eV too high.", "Energies are from the valence-band top, and states are counted down to −17 eV. A shell may have gaps between its marks, so its centre is a mean and needn't be a level. Weight in a distant band can pull a mark far out, and the centre too.", "The shares of the highest filled and the lowest empty state are means over any states that are degenerate with them. Those within 0.3 eV can differ, since a flatter band nearby can outweigh that state.", "The rest of the states lies in shells that aren't named, such as most elements' outer s, or in no orbital, as between the atoms. Most metals' empty p shells aren't projected on, so their neighbours' counts and shares take in part of that weight.", "The remaining notes are on the crystal's structure and ground state.", "The gap in r²SCAN is typically 20 to 30% too narrow, by our tests."], "values": {"filled_shells": {"Zn 3d": {"electrons_per_atom": 10.0, "centre_eV": -6.37, "lower_mark_eV": -6.7, "upper_mark_eV": -5.5}, "P 3p": {"electrons_per_atom": 2.8, "centre_eV": null, "lower_mark_eV": null, "upper_mark_eV": -3.3}, "S 3p": {"electrons_per_atom": 4.6, "centre_eV": -2.64, "lower_mark_eV": -6.9, "upper_mark_eV": -0.6}}, "shares_within_0.3_eV_of_the_valence_band_top_percent": {"S 3p": 94, "P 3p": 1, "Zn 3d": 1, "the rest": 4}, "shares_within_0.3_eV_of_the_conduction_band_bottom_percent": {"S 3p": 45, "P 3p": 16, "the rest": 39}, "shares_of_the_highest_filled_state_percent": {"S 3p": 97, "P 3p": 1, "Zn 3d": 1, "the rest": 1}, "shares_of_the_lowest_empty_state_percent": {"S 3p": 38, "P 3p": 24, "the rest": 38}}, "structure": {"cell": {"a": 12.508, "b": 12.54, "c": 5.671, "beta": 116.63}, "sites": [["Zn", "4e", 0, 0.2132, 0.25], ["P", "8f", 0.219, 0.4152, 0.3005], ["S", "8f", 0.1067, 0.0864, 0.5923], ["S", "8f", 0.1299, 0.2854, 0.1034], ["S", "8f", 0.1515, 0.44, 0.5793]], "relaxed_in": "r²SCAN", "starting_structure": "a calculated one from the Alexandria database"}, "ground_state": {"method": "r²SCAN", "program": "our DFT code", "energy_above_hull_meV_per_atom": 45, "magnetic_order": "none"}, "notes_on_the_results": {"notes": ["Part of P 3p lies far down, among the s bands, which pull its lower mark down to −13.4 eV, and can pull its centre too, which comes out at −7.67 eV, so neither is given as a value."]}, "run_times": {"this_property": ["Our DFT code, r²SCAN single point with density of states (18 atoms, 45 k-points, 539-point k-mesh for the density of states): 28 s on 16 vCPUs (AMD EPYC)."]}}